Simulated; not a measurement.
{"formula": "Rb3As5O9", "space_group": "P31m", "property": "spin–orbit splittings at the band edges", "method": {"name": "r²SCAN with spin–orbit coupling", "program": "dft", "known_error": "In our tests on 11 semiconductors with no atom heavier than tellurium, r²SCAN's split-off energies were typically 5% under the measured ones (in Carrier and Wei, arXiv:cond-mat/0403409), while its gaps are usually too narrow, and its spin splittings have had only one test against measurement (Sakano et al., arXiv:1205.3005)."}, "notes": ["The bands, and so the gap, were made self-consistent with spin–orbit coupling, with no atom moved.", "The remaining notes are on the crystal's structure and ground state.", "The gap in r²SCAN is typically 20 to 30% too narrow, by our tests."], "structure": {"cell": {"a": 8.431, "c": 5.754}, "sites": [["Rb", "3c", 0.3823, 0, 0], ["As", "2b", "1/3", "2/3", 0.4819], ["As", "3c", 0.7457, 0, 0.5118], ["O", "3c", 0.6816, 0, 0.2357], ["O", "6d", 0.1874, 0.7212, 0.6469]], "relaxed_in": "r²SCAN", "starting_structure": "a guess, made by putting other elements into another crystal's structure, and relaxing or resizing it with learned potentials"}, "values": {"r²SCAN_gap_without_the_coupling_eV": 3.57, "r²SCAN_gap_with_the_coupling_eV": 3.57, "valence_top_at": "Γ", "conduction_bottom_at": "A", "valence_spin_splitting_meV": 0, "conduction_spin_splitting_meV": 0, "conduction_spin_splitting_coefficient_α_eV_Å": 0.09}, "ground_state": {"method": "r²SCAN", "program": "dft", "energy_above_hull_meV_per_atom": 7, "magnetic_order": "none"}, "notes_on_the_results": {"notes": ["Without the coupling, neither edge is a threefold level that lies clear of the other bands, so no split-off energy is given.", "Spins at the valence edge: the band's two branches lie within 1 meV of each other. At Γ the level is fourfold, or nearly, so no one linear coefficient describes it.", "Spins at the conduction edge: the band's two branches lie within 1 meV of each other. Near A they part by 2αk, with a linear coefficient α of 0.09 eV Å across [0 0 1] and next to nothing along it. The spins circle round the point at right angles to k, in Rashba's pattern. Their component along any one axis makes up at most 50% of their squared length, with each direction of k weighted by its splitting squared. Rashba's pattern makes up 100% of the spins' squared length, with the same weights."]}, "run_times": {"this_property": ["r²SCAN+SOC single point with band energies (17 atoms, 36 k-points, with a search for the band edges over many further k-points): 51 s on 16 vCPUs (Intel Xeon)."]}}